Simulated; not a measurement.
{"formula": "MnIr3Al4", "space_group": "Pmmm", "property": "Bader charges", "method": {"name": "r²SCAN, with Bader's analysis of the density", "program": "our DFT code", "known_error": "In our tests on over 100 crystals, our DFT code's and VASP's mean charges of an element differed by 0.01 e in the median, and by about 0.3 e at most, in perchlorates, where our DFT code's match a calculation with all the electrons."}, "notes": ["Sites are numbered by element in the order of the structure's list, and are given only where an element's atoms differ by 0.05 e or more.", "A Bader charge is not an oxidation state: in a salt it's usually smaller, and in an alloy it also counts how the atoms share the space.", "Our own script averages the atoms' charges, and gives any maximum of the density on a bond between two like atoms of a non-metal or metalloid to those atoms.", "Electrons between the atoms, as in an electride, count as an atom's unless the density has a maximum there.", "The values leave out spin–orbit coupling.", "The remaining notes are on the crystal's structure and ground state.", "r²SCAN can give a metal moments that are too large, or that the real one lacks, and can choose the wrong order."], "values": {"mean_charges_e": {"Mn": -0.5, "Ir": -2.62, "Al": 2.09}, "charges_of_unlike_sites_e": {"Ir1": -2.33, "Ir2": -2.76, "Al1": 1.9, "Al2": 2.28, "Al3": 2.08}, "mean_basin_volumes_Å3": {"Mn": 15.1, "Ir": 24.2, "Al": 5.0}}, "structure": {"cell": {"a": 2.989, "b": 4.235, "c": 8.507}, "sites": [["Mn", "1a", 0, 0, 0], ["Ir", "1c", 0, 0, 0.5], ["Ir", "2r", 0, 0.5, 0.2488], ["Al", "1f", 0.5, 0.5, 0], ["Al", "1h", 0.5, 0.5, 0.5], ["Al", "2s", 0.5, 0, 0.2508]], "relaxed_in": "r²SCAN", "starting_structure": "a calculated one from the Alexandria database"}, "ground_state": {"method": "r²SCAN", "program": "our DFT code", "energy_above_hull_meV_per_atom": 59, "magnetic_order": "ferromagnetic"}, "run_times": {"this_property": ["Our DFT code, r²SCAN single point with Bader charges (8 atoms, 840 k-points, spin-polarised): 2.4 min on 16 vCPUs (AMD EPYC)."]}}